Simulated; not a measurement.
{"film": "amorphous Al₂O₃", "guest": "Zn", "charge": "+2", "method": "Plane-wave PAW DFT in our DFT code, at Γ, in fixed periodic cells with one added atom of the guest. Many starts were proposed by a learned potential, and r²SCAN found every structure here, with a cutoff of 330 eV, coarse grids and a held total spin. Energies are single points at those structures, with a free spin and the program's search for lower electronic states, in r²SCAN, r²SCAN+rVV10 and PBEsol at 570 eV, and in HSE06 and DD-PBE0 at 510 eV. (The cutoffs are smooth, and the program's warnings quote their upper ends, 10% higher.) Another method may prefer another site, spin or path than r²SCAN's. DD-PBE0 is PBE0 with 1/ε∞ of exact exchange, here 0.36. A full shell with a wide gap was tested for a magnetic state only in r²SCAN. There is no spin–orbit coupling, and no thermal or zero-point term. A cell's highest filled and lowest empty Kohn–Sham levels are given where they lie at the guest, shifted for its images, which can put them outside the gap.", "cells": "The film is modelled by 6 periodic cells, with no surface, which were chosen from 8 for a low energy and a wide gap. First the learned potential PET-MAD-S 1.6 quenched them from the melt at a median rate of about 60 K/ps, with springs to keep hot anions from pairing. r²SCAN, in an earlier build of our DFT code, then aged each by keeping whichever of over 100 local disturbances lowered it, and r²SCAN+rVV10 relaxed it to zero stress. This record uses 4 of them.", "check_against_measurements": "This film and charge haven't been checked. In the method's main check, which it missed, singly charged ions' barriers in SiO₂ and As₂Se₃ were about a quarter too low. Six looser comparisons were from 56% too low to 31% too high, and four disputed or doubtful measurements were missed by factors of 2 to 9.", "known_errors": "Cells' barriers scatter by a median 21% of their mean. A missed chain leaves a barrier too high, and a missed site too low. Searched twice as hard from another seed, 11 barriers under 2.8 eV moved by a mean of 7% (37% at worst). Higher ones are usually too high: 11 moved by a mean of 12% (39% at worst), mostly downwards. The RPA, at r²SCAN's structures, differed from 113 full shells' barriers by a mean of 4%, and VASP's r²SCAN from 14 barriers by 1%. In cells four times as large, 9 barriers at charge +1 moved by a mean of 1.4%, and 3 other saddles weren't found again. Real films have rarer and deeper traps, and other defects, than a few small cells do.", "film_alone": {"atoms_in_a_cell": {"Al": 44, "O": 66}, "density_g_per_cm3": 3.18, "r²SCAN_permittivity_at_Γ_as_a_median_of_three_cells": {"static": 7.99, "optical": 2.79}, "gap_at_Γ_eV": {"r²SCAN": 4.46, "r²SCAN+rVV10": 4.38, "PBEsol": 3.7, "HSE06": 5.53, "DD-PBE0": 7.41}}, "definitions": "A cell's barrier is the highest top on the lowest chain of hops found that takes the guest from its lowest site to a site at least 10 Å away, and counts from the lowest site. The search, in r²SCAN, pulled the guest from the low sites in many directions, ran elastic bands between some of them, converged the saddles that mattered, and relaxed to both sides of each. The other methods were run only at the first site and r²SCAN's one or two highest tops, so they can miss their own highest. It's that atom's own barrier, with no field and no other defect. The charge is the whole cell's, and the barrier has no correction for its images. The film's strain energy is that of its atoms as they stand, with the guest taken away, over the untouched film. Its lasting change compares the last site with the first, each emptied and relaxed. Two of the film's atoms count as bonded up to 0.33 Å over their covalent radii's sum, unless both are Si, Ge, B or P and they share two or more N, O or C neighbours. A bond is listed as broken or made only if their distance also changes by over 0.5 Å, and a metal's contacts with metals, Si or Ge aren't listed.", "this_charge's_mean_energy_over_the_stablest_at_mid-gap_eV": {"r²SCAN": 0.0, "HSE06": 0.0}, "methods_spread_percent_of_r²SCAN's": 18, "methods_agree_on_the_cells'_order": true, "by_cell": {"cell 1": {"search": "16 paths that a learned potential proposed, 199 pulls and 13 bands met 90 sites and 49 converged saddles, in 8,083 force calls, of which the last 3,664 gained little or nothing.", "r²SCAN": {"lowest_site": {"film's_bonds_changed": {"broken": {"Al–O": 2}, "made": {"Al–O": 1}}, "neighbours_Å": "O 1.87, O 1.96, O 2.01", "guest's_Bader_charge_e": 1.34, "cell's_moment_μB": 0, "film's_strain_energy_eV": 2.92, "atoms_within_3.6_Å_of_the_guest_xyz": "O 1.03 -1.19 1.00; O -1.77 0.54 -0.63; O 0.42 1.56 -1.20; O 1.80 -0.56 -1.66; Al -1.23 1.68 -1.86; O -1.87 -0.12 2.09; Al 2.58 -1.17 -0.05; Al -2.72 0.78 0.80; O 2.98 0.63 0.09; O 1.42 2.45 1.28; Al 0.92 3.03 -0.27; Al 0.30 -2.61 1.79; Al 2.25 1.22 -1.91; O -2.39 -2.39 -0.16; Al -2.77 -1.65 1.49; O 0.44 -3.02 -1.89; Al 1.42 -1.86 -2.72"}, "highest_top": {"distance_from_the_lowest_site_Å": 5.1, "film's_bonds_changed_since_then": {"broken": {"Al–O": 3}, "made": {"Al–O": 3}}, "neighbours_Å": "O 1.97, O 2.06, O 2.17, O 2.23, O 2.36", "guest's_Bader_charge_e": 1.3, "cell's_moment_μB": 0, "film's_strain_energy_eV": 3.83, "atoms_within_3.6_Å_of_the_guest_xyz": "O -0.87 1.67 0.60; O 1.93 -0.19 -0.71; O 0.39 -2.13 -0.01; O 0.71 -0.60 2.02; O 0.06 -0.75 -2.24; Al 2.39 -0.19 1.02; O 1.73 1.53 1.36; Al 1.40 -1.74 -1.55; Al -0.44 -2.01 1.81; O -1.29 1.26 -2.15; Al 0.73 0.85 -2.60; Al -0.67 2.73 -1.06; Al 0.33 2.51 1.64; O -3.12 0.35 -0.04; O 0.98 2.35 -1.86; Al -1.66 -0.61 -2.61; O -1.94 -2.47 0.89; O -2.34 -1.80 -1.44; Al -2.79 1.82 0.94"}, "hops": [{"top_eV": 2.75, "neighbours_at_the_top_Å": "O 1.97, O 2.06, O 2.17, O 2.23, O 2.36", "next_site_eV": 1.85, "neighbours_there_Å": "O 2.07, O 2.14, O 2.17, O 2.30, O 2.42, O 2.44", "guest_moves_Å": 5.6, "film's_largest_move_Å": 0.8, "lesser_sites_passed": 3}, {"top_eV": 2.2, "neighbours_at_the_top_Å": "O 1.89, O 1.94, O 1.98", "next_site_eV": 1.69, "neighbours_there_Å": "O 1.88, O 1.91, O 2.17, O 2.35", "guest_moves_Å": 2.1, "film's_largest_move_Å": 0.9, "lesser_sites_passed": 2}, {"top_eV": 1.87, "neighbours_at_the_top_Å": "O 1.79, O 1.80", "next_site_eV": 0.64, "neighbours_there_Å": "O 1.95, O 2.02, O 2.04", "guest_moves_Å": 5.3, "film's_largest_move_Å": 0.9, "lesser_sites_passed": 4}], "film's_bonds_changed_at_the_end": {"broken": {"Al–O": 1}, "made": {"Al–O": 2}}, "lasting_change_in_the_film_eV": -0.15}}, "cell 2": {"search": "6 paths that a learned potential proposed, 575 pulls and 13 bands met 202 sites and 76 converged saddles, in 21,662 force calls, of which the last 5,013 gained little or nothing. It had gone on from a lower site that was found after it first ended.", "r²SCAN": {"lowest_site": {"film's_bonds_changed": {"broken": {"Al–O": 12}, "made": {"Al–O": 11}}, "neighbours_Å": "O 1.97, O 1.99, O 2.10, O 2.13, O 2.43", "guest's_Bader_charge_e": 1.35, "cell's_moment_μB": 0, "film's_strain_energy_eV": 1.49, "atoms_within_3.6_Å_of_the_guest_xyz": "O 1.60 0.58 1.00; O 0.49 -0.36 -1.90; O -1.96 0.51 -0.57; O -0.89 -1.93 -0.17; O -0.98 1.51 1.63; O 0.02 -1.09 2.34; Al -0.31 -1.89 -1.98; Al 1.81 -0.97 2.09; Al -2.69 0.65 1.14; Al 0.72 2.17 1.96; Al -2.62 -1.38 -0.62; Al 1.24 1.02 -2.68; Al -1.86 1.59 -2.03; Al 0.07 -3.14 0.73; O -0.25 2.03 -2.58; O 2.68 1.12 -1.56; O 1.68 -2.59 1.18; Al 3.03 1.47 0.19; O -2.07 -1.39 -2.34; O 0.98 3.27 0.51; Al -0.72 0.36 3.43; O 1.18 -2.88 -1.66"}, "highest_top": {"distance_from_the_lowest_site_Å": 4.9, "film's_bonds_changed_since_then": {"broken": {"Al–O": 14}, "made": {"Al–O": 12}}, "neighbours_Å": "O 2.02, O 2.10, O 2.14, O 2.17, O 2.19, O 2.44, Al 2.51", "guest's_Bader_charge_e": 1.28, "cell's_moment_μB": 0, "film's_strain_energy_eV": 3.63, "atoms_within_3.6_Å_of_the_guest_xyz": "O 0.13 -1.27 -1.56; O -2.05 -0.19 -0.41; O 0.65 1.79 -0.98; O 1.66 -1.14 0.81; O -0.68 -0.74 1.94; O -1.44 1.85 0.67; Al -1.76 1.46 -1.03; Al 1.70 -1.66 -0.94; Al -2.06 0.47 1.59; Al 1.00 -0.27 2.55; O 1.73 1.19 1.84; O 2.58 -0.07 -1.17; Al -1.60 -1.03 -2.09; Al 2.81 0.70 0.46; O -1.33 0.84 -2.58; Al 1.88 1.19 -2.15; O 0.87 -3.34 -0.26; Al 1.33 -2.86 1.56"}, "hops": [{"top_eV": 3.53, "neighbours_at_the_top_Å": "O 1.93, O 2.11, O 2.12, O 2.24, Al 2.46", "next_site_eV": 1.26, "neighbours_there_Å": "O 1.91, O 1.99, O 2.01, O 2.11, O 2.34", "guest_moves_Å": 4.5, "film's_largest_move_Å": 1.4}, {"top_eV": 3.49, "neighbours_at_the_top_Å": "O 1.93, O 1.96, O 2.06, O 2.24, O 2.30", "next_site_eV": 0.85, "neighbours_there_Å": "O 1.89, O 2.02, O 2.07, O 2.11, O 2.31", "guest_moves_Å": 3.4, "film's_largest_move_Å": 2.0, "lesser_sites_passed": 4}, {"top_eV": 2.9, "neighbours_at_the_top_Å": "O 1.78, O 1.89, O 1.99", "next_site_eV": 1.14, "neighbours_there_Å": "O 1.93, O 1.94, O 2.02, O 2.12", "guest_moves_Å": 4.1, "film's_largest_move_Å": 0.3, "lesser_sites_passed": 1}, {"top_eV": 2.86, "neighbours_at_the_top_Å": "O 1.78, O 1.92, O 1.93, Al 3.03", "next_site_eV": 0.58, "neighbours_there_Å": "O 1.93, O 2.00, O 2.01, O 2.17, O 2.27", "guest_moves_Å": 4.0, "film's_largest_move_Å": 0.9, "lesser_sites_passed": 1}, {"top_eV": 3.71, "neighbours_at_the_top_Å": "O 2.02, O 2.10, O 2.14, O 2.17, O 2.19, O 2.44, Al 2.51", "next_site_eV": 1.95, "neighbours_there_Å": "O 1.88, O 1.89, O 1.92, O 1.97", "guest_moves_Å": 7.0, "film's_largest_move_Å": 0.9, "lesser_sites_passed": 4}, {"top_eV": 2.86, "neighbours_at_the_top_Å": "O 1.95, O 2.00, O 2.00, O 2.32, Al 2.38, O 2.46", "next_site_eV": 0.82, "neighbours_there_Å": "O 1.88, O 1.95, O 2.09, O 2.10", "guest_moves_Å": 4.7, "film's_largest_move_Å": 0.9, "lesser_sites_passed": 4}], "film's_bonds_changed_at_the_end": {"broken": {"Al–O": 11}, "made": {"Al–O": 11}}, "lasting_change_in_the_film_eV": 0.41}}, "cell 3": {"search": "4 paths that a learned potential proposed, 685 pulls and 37 bands met 168 sites and 65 converged saddles, in 23,776 force calls, of which the last 4,756 gained little or nothing. It had gone on from a lower site that was found after it first ended.", "r²SCAN": {"lowest_site": {"film's_bonds_changed": {"broken": {"Al–O": 15}, "made": {"Al–O": 14}}, "neighbours_Å": "O 1.89, O 2.01, O 2.02, O 2.13, O 2.19", "guest's_Bader_charge_e": 1.36, "cell's_moment_μB": 0, "highest_filled_level": {"over_the_film's_valence_edge_eV": -0.68, "share_on_the_guest": 0.23}, "film's_strain_energy_eV": 3.29, "atoms_within_3.6_Å_of_the_guest_xyz": "O 0.01 1.89 -0.09; O -1.51 -0.49 -1.22; O 1.13 -0.52 -1.59; O 1.37 0.08 1.64; O 0.09 -2.12 0.54; Al -0.41 -0.83 -2.58; Al 0.94 -1.59 2.03; O -1.55 1.52 1.99; O -0.86 -1.21 2.59; Al 0.69 -2.85 -0.91; Al -0.23 2.74 1.45; Al 2.94 0.47 0.97; Al -2.98 -0.93 -0.46; Al 1.36 2.78 -0.82; O 2.81 1.76 -0.21; Al -1.14 0.36 3.27; O -0.52 0.91 -3.39; O -0.17 -2.63 -2.40; Al -1.73 -2.54 1.81"}, "highest_top": {"distance_from_the_lowest_site_Å": 6.8, "film's_bonds_changed_since_then": {"broken": {"Al–O": 7}, "made": {"Al–O": 8}}, "neighbours_Å": "O 1.98, O 2.01, O 2.03, O 2.09, O 2.42, O 2.46", "guest's_Bader_charge_e": 1.3, "cell's_moment_μB": 0, "film's_strain_energy_eV": 3.73, "atoms_within_3.6_Å_of_the_guest_xyz": "O 0.61 0.27 1.86; O -1.67 -0.83 0.76; O 1.42 1.43 -0.27; O 1.09 -1.78 -0.09; O -0.92 -0.98 -2.01; O -1.66 1.57 -0.92; Al 0.57 -1.95 -1.81; Al -2.68 0.50 0.23; Al 1.33 -1.43 1.93; Al -1.03 0.82 -2.45; O 1.93 -0.58 -2.04; Al -0.81 1.01 2.63; Al 1.84 1.23 -1.93; Al 1.66 2.09 1.39; Al 2.85 -1.30 -0.51; O -2.23 1.50 1.69; Al -1.66 -2.41 1.57; O 2.96 -1.00 1.24; O 0.46 1.60 -2.97; O 0.01 -2.63 2.28"}, "hops": [{"top_eV": 2.05, "top_is": "the highest point of a pull or a band, as no saddle converged", "neighbours_at_the_top_Å": "O 1.83, O 1.88, O 2.06, O 2.26", "next_site_eV": 0.25, "neighbours_there_Å": "O 1.93, O 1.94, O 1.98, O 2.04", "guest_moves_Å": 0.1, "film's_largest_move_Å": 1.1, "lesser_sites_passed": 2}, {"top_eV": 3.29, "neighbours_at_the_top_Å": "O 1.85, O 1.89, O 1.93, O 2.33", "next_site_eV": 1.98, "neighbours_there_Å": "O 2.01, O 2.02, O 2.09, O 2.17, O 2.18", "guest_moves_Å": 4.0, "film's_largest_move_Å": 0.6}, {"top_eV": 3.29, "neighbours_at_the_top_Å": "O 1.90, O 1.92, O 1.93, O 2.40, O 2.42", "next_site_eV": 2.18, "neighbours_there_Å": "O 1.87, O 1.90, O 2.02, O 2.03", "guest_moves_Å": 2.8, "film's_largest_move_Å": 1.1, "lesser_sites_passed": 1}, {"top_eV": 3.29, "neighbours_at_the_top_Å": "O 1.98, O 2.01, O 2.03, O 2.09, O 2.42, O 2.46", "next_site_eV": 2.39, "neighbours_there_Å": "O 1.94, O 2.01, O 2.07, O 2.10, O 2.30", "guest_moves_Å": 0.9, "film's_largest_move_Å": 1.7, "lesser_sites_passed": 1}, {"top_eV": 2.55, "neighbours_at_the_top_Å": "O 1.86, O 1.89, O 2.08, O 2.16", "next_site_eV": 0.25, "neighbours_there_Å": "O 1.93, O 1.94, O 1.98, O 2.04", "guest_moves_Å": 4.0, "film's_largest_move_Å": 0.9, "lesser_sites_passed": 1}], "film's_bonds_changed_at_the_end": {"broken": {"Al–O": 5}, "made": {"Al–O": 5}}, "lasting_change_in_the_film_eV": -0.52}}, "cell 4": {"search": "34 paths that a learned potential proposed, 1074 pulls and 22 bands met 263 sites and 131 converged saddles, in 33,935 force calls, of which the last 9,315 gained little or nothing. It had gone on from a lower site that was found after it first ended.", "r²SCAN": {"lowest_site": {"film's_bonds_changed": {"broken": {"Al–O": 15}, "made": {"Al–O": 18}}, "neighbours_Å": "O 1.87, O 1.91, O 2.07, O 2.24", "guest's_Bader_charge_e": 1.35, "cell's_moment_μB": 0, "film's_strain_energy_eV": 2.84, "atoms_within_3.6_Å_of_the_guest_xyz": "O -1.65 0.82 -0.32; O 1.78 -0.57 0.35; O -0.94 -1.50 -1.07; O 0.89 0.12 -2.06; Al 2.32 -1.02 -1.31; Al -2.52 -0.46 -1.26; Al -0.39 -0.94 -2.81; O -0.44 2.00 2.60; Al 3.00 0.05 1.46; O 1.39 -2.55 -1.75; Al -2.28 2.46 -0.56; Al 1.97 1.47 -2.38; Al -0.29 -3.22 -1.27; O 2.36 1.61 2.00; O -1.85 0.09 -2.95"}, "highest_top": {"distance_from_the_lowest_site_Å": 9.3, "film's_bonds_changed_since_then": {"broken": {"Al–O": 1}, "made": {"Al–O": 3}}, "neighbours_Å": "O 1.83, O 2.02, O 2.10, O 2.45", "guest's_Bader_charge_e": 1.35, "cell's_moment_μB": 0, "lowest_empty_level": {"over_the_film's_valence_edge_eV": 2.03, "share_on_the_guest": 0.53}, "film's_strain_energy_eV": 4.37, "atoms_within_3.6_Å_of_the_guest_xyz": "O 1.06 0.00 -1.50; O -0.32 0.64 1.89; O 1.79 -0.52 0.97; O 1.23 2.12 0.11; Al -0.12 2.35 1.23; Al 2.62 0.55 -0.66; Al 1.21 -0.14 2.60; Al 2.40 -2.09 0.49; O -1.68 2.71 0.76; O 1.33 -2.93 -0.63; Al 0.92 -0.41 -3.23; Al -1.81 0.70 3.03"}, "hops": [{"top_eV": 4.17, "neighbours_at_the_top_Å": "O 1.89, O 1.90, O 1.91, O 2.22", "next_site_eV": 2.5, "neighbours_there_Å": "O 1.92, O 2.06, O 2.08, O 2.15, O 2.17", "guest_moves_Å": 6.0, "film's_largest_move_Å": 0.7, "lesser_sites_passed": 1}, {"top_eV": 4.11, "neighbours_at_the_top_Å": "O 1.84, O 1.88, O 2.02", "next_site_eV": 3.93, "neighbours_there_Å": "O 1.85, O 1.96, O 2.04, O 2.08", "guest_moves_Å": 2.1, "film's_largest_move_Å": 1.4}, {"top_eV": 4.09, "neighbours_at_the_top_Å": "O 1.82, O 1.90, O 1.96", "next_site_eV": 3.63, "neighbours_there_Å": "O 1.82, O 1.90, O 1.91, O 1.97", "guest_moves_Å": 1.6, "film's_largest_move_Å": 0.6}, {"neighbours_at_the_top_Å": "O 1.83, O 2.02, O 2.10, O 2.45", "next_site_eV": 2.62, "neighbours_there_Å": "O 1.85, O 1.87, O 2.29", "guest_moves_Å": 3.5, "film's_largest_move_Å": 1.8, "lesser_sites_passed": 3}], "film's_bonds_changed_at_the_end": {"broken": {"Al–O": 5}, "made": {"Al–O": 6}}, "lasting_change_in_the_film_eV": 1.06}}}, "doubts": ["Some of these results are doubtful; see the notes after them."], "notes_on_the_results": {"doubts": ["In the single step over the highest top in cell 3, one of the film's atoms moves 1.5 Å, and the guest only 0.3 Å. That may be what frees the guest, or a lower chain may avoid it.", "In cell 4 the guest leaves the film damaged, so a lower way probably exists, which may be a collective one."]}, "run_times": ["further relaxations at one charge, in r²SCAN at the searches' cutoff, in our DFT code, 4 runs (111 atoms): 580 to 774 s each on 8 vCPUs (AMD EPYC, Intel Xeon).", "a stretch of the search for hops, in r²SCAN at the searches' cutoff, in our DFT code, 11 runs (111 atoms): 2,188 to 7,363 s each on 8 vCPUs (AMD EPYC, Intel Xeon).", "searches for saddles and their ends with a learned potential, and not DFT, 10 runs (111 atoms): 197 to 526 s each on one shared H100.", "saddles from proposed paths, in r²SCAN at the searches' cutoff, in our DFT code, 2 runs (111 atoms): 1,002 to 2,707 s each on 8 vCPUs (AMD EPYC).", "bands that could complete a lower chain, in r²SCAN at the searches' cutoff, in our DFT code, 4 runs (111 atoms): 17 to 77 s each on one H100.", "single points in r²SCAN, with the search for lower states, in our DFT code, 18 runs (110 to 111 atoms): 38 to 244 s each on 8 vCPUs (AMD EPYC, AMD EPYC 9755, Intel Xeon).", "single points in r²SCAN, then r²SCAN+rVV10, then PBEsol, with the search for lower states, in our DFT code, 10 runs (111 atoms): 51 to 101 s each on 8 vCPUs (AMD EPYC 9755, Intel Xeon).", "single points in HSE06, then DD-PBE0, with the search for lower states, in our DFT code, 2 runs (111 atoms): 13 to 19 s each on one H200.", "relaxations of the film with the guest taken out, in r²SCAN at the searches' cutoff, in our DFT code, 7 runs (110 atoms): 104 to 387 s each on 4 vCPUs (AMD EPYC, AMD EPYC 9755, Intel Xeon).", "a stretch of the search for hops, in r²SCAN at the searches' cutoff, in our DFT code, 7 runs (111 atoms): 252 to 1,011 s each on one H100.", "saddles from proposed paths, in r²SCAN at the searches' cutoff, in our DFT code, 3 runs (111 atoms): 60 to 225 s each on one H100.", "single points in HSE06, then DD-PBE0, with the search for lower states, in our DFT code, 8 runs (111 atoms): 13 to 23 s each on one H100."]}